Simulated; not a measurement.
{"formula": "Sr2InIrO6", "space_group": "C2/m", "property": "magnetic ground state among collinear orders", "method": {"name": "r²SCAN", "program": "dft", "known_error": "On insulators without a U in our tests, it told rightly whether a magnet has a net moment or is an antiferromagnet in 124 of 135, missed measured ordered moments by 0.4 μB on average, and gave an order to 9 of 22 that really have none. Its competing phases and elements may have used one too. Put on one zero, their energies agreed within 0.13 meV per atom in nine of ten, but about one magnetic run in fifty ended in another state."}, "notes": ["The moments are spins alone, and a site's is that within a sphere whose radius is about 0.4 of its atom's shortest bond. That holds only a third to three quarters of a 4d or 5d ion's spin.", "A label such as O1 counts that element's sites, in the structure's order.", "The values with spin–orbit coupling rest on a further run, with no atom moved and the spins started along c. All the others leave it out.", "The magnetic orders were compared without spin–orbit coupling, which is strong on Ir, and can change which is lowest."], "caution": "Some of these results are doubtful; see the notes after them.", "values": {"magnetic_order": "antiferromagnetic", "kind_of_order_is_decided_in_this_method": true, "net_moment_μB_per_formula_unit": 0.0, "site_moments_μB": {"Ir": [0.82, -0.82], "O1": [0.06, -0.06], "O2": [0.17, -0.17, 0.06, -0.06]}, "with_spin_orbit": {"sizes_of_spin_moments_μB": {"Ir": 0.7, "O": 0.08}}, "without_it_on_the_same_k_points": {"sizes_of_spin_moments_μB": {"Ir": 0.82, "O": {"from": 0.05, "to": 0.17}}}, "list_of_orders": [{"order": "parallel spins", "energy_meV_per_magnetic_atom": 0}, {"order": "spins opposed in 2/3 of the Ir–Ir pairs at 5.66 Å, half at 5.73 Å and none at 5.78 Å", "energy_meV_per_magnetic_atom": 8.2}, {"order": "spins opposed in 2/3 of the Ir–Ir pairs at 5.66 Å, none at 5.73 Å and all at 5.78 Å", "energy_meV_per_magnetic_atom": 11.2}, {"order": "the ground state's order (spins opposed in 2/3 of the Ir–Ir pairs at 5.66 Å, half at 5.73 Å and half at 5.78 Å)", "energy_meV_per_magnetic_atom": 14.3}]}, "structure": {"cell": {"a": 9.835, "b": 5.653, "c": 5.772, "beta": 125.06}, "sites": [["Sr", "4i", 0.2481, 0, 0.7414], ["In", "2a", 0, 0, 0], ["Ir", "2d", 0, 0.5, 0.5], ["O", "4i", 0.2595, 0, 0.1804], ["O", "8j", 0.044, 0.2583, 0.3083]], "relaxed_in": "r²SCAN", "starting_structure": "a calculated one, made by putting other elements into a structure from the Materials Project or the Crystallography Open Database and relaxing it with the learned potential PET-OMat"}, "ground_state": {"method": "r²SCAN", "program": "dft", "energy_above_hull_meV_per_atom": 11}, "notes_on_the_results": {"notes": ["By their coarse meshes of k-points, the list's energies can be several meV off.", "Spins are opposed in all of the Ir–Ir pairs at 5.65 Å and in half at 5.67 Å.", "This is the lowest state found from eight collinear starts. The list's distances and energies, per Ir, are from rougher runs with fewer k-points, on the structure to which parallel spins first relaxed. With the two compared states relaxed and with the full k-points, this state lies 16.1 meV per Ir below parallel spins. The list leaves out further states, from +15.5 up.", "Parallel spins gain 8.4 meV per Ir by a distortion that changes the crystal's symmetry, to which an opposed order led, and the comparison allows for that.", "In its magnetic order, a distortion strains the crystal by up to 0.6% and shifts atoms by up to 0.04 Å, which is averaged out in the structure that is given. Before that averaging, Ir has 6 O (2 at 1.92, 2 at 1.99 and 2 at 2.00 Å).", "The ground state's band edges weren't searched for again with spin–orbit coupling, so its gap with that may be too wide.", "Without a U, the gap in r²SCAN of a compound with moments on an open d shell can be several times too narrow.", "By the formula's charges, its Ir has four 5d electrons, and in an octahedron spin–orbit coupling usually leaves such an ion with no moment (J = 0). So the real crystal may well have no moments on Ir, and no order of them. In our tests K₂OsBr₆ and Ba₂YIrO₆ kept their moments even with the coupling, though both are really non-magnetic (Warzanowski et al., doi:10.1103/PhysRevB.108.125120, 2023; and Hammerath et al., arXiv:1707.06027, 2017)."]}}